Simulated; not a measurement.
{"formula": "ScAs", "space_group": "Fm-3m", "property": "surface energy and work function", "of": {"face": "(1 1 1)", "termination": "half a plane of As, with Sc at 1.58 Å beneath it as cut"}, "method": {"name": "r²SCAN on a slab", "program": "dft", "known_error": "In our r²SCAN tests, work functions were 0.2 eV too low on average and up to 0.7 (37 faces of 16 crystals), and five elements' mean surface energies within 21% of measurement; compounds' are untested."}, "notes": ["The surface stress is rough: in our test on one face of a metal, it went from 0.8 to 1.9 N/m with the mesh and the thickness.", "The cut leaves half of one plane on each side, and a face that ends in a whole plane can have very different values.", "The cut breaks 23.1 Sc–As (2.74 Å) bonds per nm², for the two new faces together.", "The slab is bare and stoichiometric. A learned potential (PET-OMat) chose its cut and starting positions, from which r²SCAN relaxed it. A reconstruction may have been missed, and no other thickness was tried."], "structure": {"cell": {"a": 5.475}, "sites": [["Sc", "4a", 0, 0, 0], ["As", "4b", 0.5, 0.5, 0.5]], "relaxed_in": "r²SCAN", "starting_structure": "a measured one from the Crystallography Open Database", "slab": {"atoms": 20, "thickness_A": 15.8, "surface_cell": {"a": 3.87, "b": 6.71, "gamma": 90.0}}}, "values": {"surface_energy_J_per_m2": 1.88, "work_function_eV": 5.45, "tensile_surface_stress_averaged_over_directions_N_per_m": -0.6, "outer_atoms_move_out_from_slab_middle_A": {"As": -0.07}}, "ground_state": {"method": "r²SCAN", "program": "dft", "energy_above_hull_meV_per_atom": 0, "magnetic_order": "none"}, "notes_on_the_results": {"notes": ["Another cut of this face gives 1.86 J/m²."]}, "run_times": {"this_property": ["The learned potential PET-OMat, first guess at the structure, which DFT may not use (2 atoms): 7 s on 4 vCPUs (Intel Xeon).", "The learned potential PET-OMat, screening and relaxations of candidate slabs, 3 runs (at most 112 atoms): from 22 s (1 face) to 32 s (7 faces) on 16 vCPUs (AMD EPYC), summing to 78 s.", "r²SCAN relaxation in a fixed cell (12 atoms, 100 k-points, cell with vacuum, 4 steps): 27 s on 4 vCPUs (Intel Xeon Platinum 8488C).", "r²SCAN relaxation in a fixed cell, 4 runs (cell with vacuum): from 19 s (20 atoms, 60 k-points, 4 steps) to 29 s (32 atoms, 35 k-points, 5 steps) on 16 vCPUs (AMD EPYC), summing to 92 s.", "r²SCAN single point, 5 runs (cell with vacuum): from 10 s (12 atoms, 196 k-points) to 28 s (32 atoms, 70 k-points) on 16 vCPUs, summing to 1.7 min.", "r²SCAN single point, 4 runs: from 23 s (2 atoms, 4,704 k-points) to 48 s (4 atoms, 2,380 k-points) on 4 vCPUs, summing to 2.3 min.", "Together these used 84 vCPU-minutes.", "These runs were for 5 cuts of its faces together."]}}